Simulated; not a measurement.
{"formula": "La6NiIr2", "space_group": "P2_1/c", "property": "electric field gradients and quadrupole couplings", "method": {"name": "r²SCAN", "program": "our DFT code", "known_error": "These runs use's own PAW data, which differ from the ground state's."}, "notes": ["The gradients are for atoms at rest. Vzz is the tensor's principal value of largest size. A coupling is the size of eQVzz/h, for the isotope's tabulated quadrupole moment Q (Stone, IAEA, INDC(NDS)-0833, 2021). A site's number counts its element's sites in the structure's order.", "Spin–orbit coupling is left out, which can move the gradients at and beside Ir. In our tests it moved some heavy elements' by next to nothing, and Bi's in Bi₂Se₃ by over half.", "At La1, La2, La3 and Ni, a coarser mesh of k-points may change the gradient by up to a quarter, or by 0.04 × 10²¹ V/m² where it is small."], "structure": {"cell": {"a": 6.959, "b": 7.394, "c": 12.28, "beta": 120.31}, "sites": [["La", "4e", 0.0783, 0.064, 0.2481], ["La", "4e", 0.2775, 0.6799, 0.0926], ["La", "4e", 0.3807, 0.1758, 0.0626], ["Ni", "2a", 0, 0, 0], ["Ir", "4e", 0.3275, 0.1094, 0.7856]], "relaxed_in": "r²SCAN", "starting_structure": "a calculated one from the Alexandria database"}, "values": {"sites": {"La1": {"Vzz_1e21_V_per_m2": -6.41, "asymmetry": 0.57, "isotope": "139La", "quadrupole_coupling_size_MHz": 31.9, "highest_NQR_line_MHz": 6.6}, "La2": {"Vzz_1e21_V_per_m2": -5.87, "asymmetry": 0.79, "isotope": "139La", "quadrupole_coupling_size_MHz": 29.2, "highest_NQR_line_MHz": 5.85}, "La3": {"Vzz_1e21_V_per_m2": -9.56, "asymmetry": 0.51, "isotope": "139La", "quadrupole_coupling_size_MHz": 47.6, "highest_NQR_line_MHz": 9.93}, "Ni": {"Vzz_1e21_V_per_m2": 4.95, "asymmetry": 0.07, "isotope": "61Ni", "quadrupole_coupling_size_MHz": 19.4, "highest_NQR_line_MHz": 9.71}, "Ir": {"Vzz_1e21_V_per_m2": -25.5, "asymmetry": 0.12, "Vzz_axis": "at 84° to its shortest bond (to La)", "isotope": "191Ir", "quadrupole_coupling_size_MHz": 502, "highest_NQR_line_MHz": 252}}}, "ground_state": {"method": "r²SCAN", "program": "our DFT code", "energy_above_hull_meV_per_atom": 39, "magnetic_order": "none"}, "notes_on_the_results": {"notes": ["Among the atoms of Ir, Vzz lies along 2 different directions.", "By Löwdin's projections in our DFT code, Ir's d orbitals hold 8.09 electrons, and dxy + dx²−y² − (dxz + dyz)/2 − dz² is −0.06, with z along the axis of Vzz. These counts move charge from anions to cations, so they compare only between sites with like neighbours, and to about 0.03 electron. A positive imbalance makes Vzz more positive, but uneven p orbitals, which aren't counted, often outweigh it.", "The gradient at Ir is less sure than the known error says.", "The gradient at Ni is less sure than the known error says. In our repeats of gradients over 0.3 × 10²¹ V/m² that passed our other checks, our DFT code's and VASP's sizes differed by over a quarter at 17 of 48 sites of Ni, against 4% of the sites of most other elements."]}, "run_times": {"this_property": ["Our DFT code, r²SCAN single point with electric field gradients (18 atoms, 360 k-points): 3.0 min on 16 vCPUs (Intel Xeon).", "Our DFT code, r²SCAN single point with electric field gradients on a coarser k-mesh as a check (18 atoms, 168 k-points): 4.0 min on 4 vCPUs (Intel Xeon).", "Our DFT code, r²SCAN single point (18 atoms, 168 k-points): 70 s on 16 vCPUs (Intel Xeon).", "Together these used 83 vCPU-minutes."]}}